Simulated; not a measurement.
{"formula": "CuSiF6·4H2O", "space_group": "P2_1/c", "property": "Bader charges", "method": {"name": "r²SCAN+U+rVV10 (U = 3 eV on Cu), with Bader's analysis of the density", "program": "our DFT code", "known_error": "In our tests on over 100 crystals, our DFT code's and VASP's mean charges of an element differed by 0.01 e in the median, and by about 0.3 e at most, in perchlorates, where our DFT code's match a calculation with all the electrons."}, "notes": ["A Bader charge is not an oxidation state: in a salt it's usually smaller, and in an alloy it also counts how the atoms share the space.", "Our own script averages the atoms' charges, and gives any maximum of the density on a bond between two like atoms of a non-metal or metalloid to those atoms.", "The remaining notes are on the crystal's structure and ground state.", "In our tests on five chlorides and bromides, the gap in r²SCAN with a U was up to 1.5 eV too narrow. We have tested no fluoride, whose gap may be several eV too narrow.", "r²SCAN+U+rVV10 can choose the wrong magnetic order, or give one to a crystal that really has none."], "caution": "The crystal's structure or ground state is in some doubt; see the notes after the results.", "values": {"mean_charges_e": {"Cu": 1.38, "H": 0.65, "Si": 3.41, "O": -1.21, "F": -0.86}, "mean_basin_volumes_Å3": {"Cu": 9.1, "H": 1.8, "Si": 2.3, "O": 15.6, "F": 13.9}}, "structure": {"cell": {"a": 6.194, "b": 9.251, "c": 6.424, "beta": 111.23}, "sites": [["Cu", "2a", 0, 0, 0], ["H", "4e", 0.0234, 0.2167, 0.2658], ["H", "4e", 0.2073, 0.7247, 0.4438], ["H", "4e", 0.2559, 0.0973, 0.7973], ["H", "4e", 0.3357, 0.1599, 0.0475], ["Si", "2d", 0.5, 0, 0.5], ["O", "4e", 0.0948, 0.6582, 0.3454], ["O", "4e", 0.2022, 0.1333, 0.9153], ["F", "4e", 0.2748, 0.0698, 0.5568], ["F", "4e", 0.3124, 0.5837, 0.773], ["F", "4e", 0.5017, 0.1486, 0.3446]], "relaxed_in": "r²SCAN+U+rVV10 (U = 3 eV on Cu)", "starting_structure": "a calculated one from the Materials Project"}, "ground_state": {"method": "r²SCAN+U+rVV10", "program": "our DFT code", "energy_above_hull_meV_per_atom": 0, "magnetic_order": "ferromagnetic", "kind_of_order_is_decided_in_this_method": false}, "notes_on_the_results": {"notes": ["The remaining notes are on the crystal's structure and ground state.", "The magnetic order is undecided, since the lowest states are too close to rank with confidence."]}, "run_times": {"this_property": ["Our DFT code, r²SCAN+U+rVV10 single point with Bader charges (40 atoms, 108 k-points, spin-polarised): 74 s on 16 vCPUs (AMD EPYC)."]}}